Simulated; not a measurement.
{"formula": "SrLaCu10", "space_group": "Pmmm", "property": "Bader charges", "method": {"name": "r²SCAN, with Bader's analysis of the density", "program": "our DFT code", "known_error": "In our tests on over 100 crystals, our DFT code's and VASP's mean charges of an element differed by 0.01 e in the median, and by about 0.3 e at most, in perchlorates, where our DFT code's match a calculation with all the electrons."}, "notes": ["A Bader charge is not an oxidation state: in a salt it's usually smaller, and in an alloy it also counts how the atoms share the space.", "Our own script averages the atoms' charges, and gives any maximum of the density on a bond between two like atoms of a non-metal or metalloid to those atoms.", "Electrons between the atoms, as in an electride, count as an atom's unless the density has a maximum there."], "structure": {"cell": {"a": 4.015, "b": 5.191, "c": 8.971}, "sites": [["Sr", "1a", 0, 0, 0], ["La", "1g", 0, 0.5, 0.5], ["Cu", "1d", 0.5, 0, 0.5], ["Cu", "1f", 0.5, 0.5, 0], ["Cu", "2q", 0, 0, 0.3344], ["Cu", "2r", 0, 0.5, 0.1678], ["Cu", "4v", 0.5, 0.2527, 0.2533]], "relaxed_in": "r²SCAN", "starting_structure": "a calculated one from the Alexandria database"}, "values": {"mean_charges_e": {"Sr": 1.34, "La": 1.48, "Cu": -0.28}, "mean_basin_volumes_Å3": {"Sr": 17.5, "La": 20.9, "Cu": 14.9}}, "ground_state": {"method": "r²SCAN", "program": "our DFT code", "energy_above_hull_meV_per_atom": 1, "magnetic_order": "none"}, "run_times": {"this_property": ["Our DFT code, r²SCAN single point with Bader charges (12 atoms, 448 k-points): 77 s on 4 vCPUs (AMD EPYC)."]}}